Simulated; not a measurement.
{"formula": "Au2Zn3", "space_group": "P-3m1", "property": "plasma frequency and Fermi velocity", "method": {"name": "r²SCAN", "program": "The DFT code and BoltzTraP2 26.3.1", "known_error": "In our tests on 28 metals, its plasma frequencies missed the measured ones by 13% in the median and were mostly too high, most of all in the magnets Fe and FeSn, at 1.7 and 2.6 times the measured."}, "notes": ["BoltzTraP2 interpolated the bands from 238 irreducible k-points. The sums over the Fermi surface are at 300 K, without spin–orbit coupling. The plasma frequency is Drude's, unscreened. All electrons are taken to have one mean free path λ, which isn't calculated. Correlations that make electrons heavier are left out."], "structure": {"cell": {"a": 4.307, "c": 5.346}, "sites": [["Au", "2d", "1/3", "2/3", 0.1663], ["Zn", "1a", 0, 0, 0], ["Zn", "2d", "1/3", "2/3", 0.6429]], "relaxed_in": "r²SCAN", "starting_structure": "a calculated one from the Alexandria database"}, "values": {"plasma_frequency_eV": 7.7, "rms_fermi_velocity_1e5_m_per_s": 11.6, "resistivity_times_mean_free_path_1e-16_ohm_m2": 9.95, "lowest_plasma_frequency_eV": 7.22, "highest_plasma_frequency_eV": 7.93, "resistivity_times_mean_free_path_along_best_axis_1e-16_ohm_m2": 9.6, "resistivity_times_mean_free_path_along_worst_axis_1e-16_ohm_m2": 10.7}, "ground_state": {"method": "r²SCAN", "program": "dft", "energy_above_hull_meV_per_atom": 0, "magnetic_order": "none"}, "notes_on_the_results": {"notes": ["The plasma frequency is 7.93 eV in the ab plane and 7.22 along c, with a root mean square of 7.70. On their own k-mesh, these sums have 0.29 states per eV and atom at the Fermi level.", "The resistivity times λ is 9.60 × 10⁻¹⁶ Ω m² in the ab plane and 10.7 along c, with a harmonic mean of 9.95."]}, "run_times": {"this_property": ["r²SCAN single point with band energies, 3 runs (5 atoms, 486 k-points): from 9 s (bands at 101 k-points) to 12 s (bands at 320 k-points) on 4 vCPUs (AMD EPYC), summing to 32 s.", "BoltzTraP2, band interpolation and Boltzmann transport, 2 runs (5 atoms, 4 bands): 10 s (101 irreducible k-points) and 12 s (238 irreducible k-points) on 4 vCPUs (AMD EPYC).", "Together these used 3.6 vCPU-minutes."]}}